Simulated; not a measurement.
{"material": "amorphous Ga₁₉Ge₁₄Te₆₇", "nominal_atomic_percent": {"Ga": 19.0, "Ge": 14.0, "Te": 67.0}, "how_its_cells_were_made": "A learned potential (a NEP) cooled 6 melts of about 100 atoms (starting temperature 1200 K) at 0.7 K/ps, under 0.3 GPa, and another, PET-MAD, annealed them. VASP, in r²SCAN+rVV10 without spin, then relaxed each glass's atoms and volume at 0 K. The melts were cooled under a load, which was chosen to bring six trial glasses near their measured densities. So fast a quench leaves more disorder than a real glass has, and the composition may really crystallise or unmix.", "cell": "Number 2 of 6. One cell's values scatter about the glass's.", "atoms_in_the_cell": {"Ga": 20, "Ge": 14, "Te": 69}, "structure": {"method": "A learned potential's quench, last relaxed in r²SCAN+rVV10 by our DFT code.", "cubic_cell_side_angstrom": 15.17, "positions_angstrom": {"Ga": [[14.06, 6.37, 11.63], [11.67, 0.25, 2.17], [8.01, 4.74, 14.17], [9.24, 2.29, 3.1], [9.15, 0.49, 5.73], [10.5, 8.14, 5.25], [2.27, 12.59, 7.89], [14.41, 14.73, 9.22], [1.76, 8.48, 5.3], [14.05, 1.32, 12.52], [8.85, 8.48, 13.73], [6.14, 12.68, 8.72], [7.01, 12.55, 14.88], [4.95, 5.27, 6.81], [8.74, 9.98, 1.94], [10.17, 10.4, 8.54], [2.12, 10.3, 14.54], [2.03, 7.17, 9.18], [1.88, 6.27, 13.23], [3.32, 13.82, 0.57]], "Ge": [[9.42, 12.25, 11.94], [7.76, 4.33, 10.37], [7.58, 11.84, 5.82], [14.43, 4.28, 0.24], [1.45, 4.64, 6.23], [0.85, 0.92, 5.97], [10.66, 6.2, 1.76], [2.41, 5.14, 3.97], [4.78, 2.8, 13.25], [7.58, 2.64, 8.6], [1.16, 11.14, 2.43], [8.11, 6.31, 8.71], [14.39, 13.76, 0.6], [4.94, 13.98, 12.01]], "Te": [[0.43, 10.76, 4.94], [14.42, 14.31, 4.96], [3.01, 1.31, 11.82], [5.34, 1.26, 8.79], [12.83, 4.96, 2.37], [12.52, 3.13, 13.8], [5.67, 13.62, 6.23], [3.92, 11.91, 9.8], [10.99, 8.71, 2.64], [13.74, 8.72, 10.51], [1.1, 1.32, 13.88], [11.34, 1.53, 4.52], [7.47, 10.39, 8.06], [14.2, 12.68, 10.85], [9.62, 1.16, 0.85], [2.02, 2.94, 2.59], [1.74, 15.16, 8.32], [13.01, 13.96, 13.1], [1.43, 9.51, 10.34], [9.7, 13.13, 5.29], [5.17, 4.67, 11.07], [10.34, 12.74, 9.59], [7.7, 7.79, 11.52], [6.85, 11.64, 12.36], [4.57, 7.38, 8.45], [2.6, 12.67, 13.56], [10.17, 14.55, 12.88], [10.8, 6.0, 8.46], [9.3, 12.26, 0.86], [0.4, 6.95, 7.08], [7.08, 8.65, 0.43], [4.62, 0.9, 0.71], [1.24, 7.25, 3.01], [1.41, 13.78, 2.37], [10.74, 8.51, 10.41], [5.17, 12.2, 1.7], [7.14, 1.51, 4.45], [3.22, 3.69, 7.89], [8.64, 2.96, 12.39], [12.05, 4.73, 11.5], [3.14, 12.29, 5.41], [14.62, 6.75, 14.21], [11.35, 5.71, 5.73], [4.84, 5.84, 4.28], [13.96, 1.22, 1.21], [3.48, 9.91, 1.75], [7.87, 7.89, 5.52], [3.89, 9.41, 6.57], [10.27, 6.22, 14.34], [6.56, 15.09, 14.15], [12.46, 12.91, 2.31], [7.46, 4.48, 6.74], [5.95, 6.32, 13.22], [1.23, 5.26, 10.83], [11.7, 10.03, 6.5], [9.74, 1.35, 8.15], [14.57, 3.08, 6.21], [13.71, 1.86, 10.07], [3.31, 4.64, 14.66], [3.08, 8.59, 12.82], [3.04, 1.4, 4.61], [8.73, 4.94, 3.13], [6.77, 4.37, 1.25], [12.82, 14.15, 7.2], [6.94, 9.96, 4.0], [0.13, 11.12, 8.21], [14.9, 10.21, 0.48], [10.77, 10.16, 12.95], [7.05, 14.69, 10.19]]}}, "density": {"method": "The volume that VASP's r²SCAN+rVV10 gave after the learned potential's quench.", "known_error": "It was about 4% under the measured density in 32 chalcogenide glasses and films.", "g_per_cm3": 5.33}, "thermal_conductivity": {"method": "Calculated by the harmonic theory of Allen and Feldman, in r²SCAN+rVV10 without spin, by our plane-wave PAW DFT code. That relaxed the cell's atoms again at its volume, to 0.003 eV/Å, and found its force constants by perturbation theory, at 420 eV and Γ. They were interpolated to 4×4×4 wavevectors, with the long-ranged forces of the Born charges. A mode's diffusivity sums its couplings to the others by the heat flux, and we gave that sum's delta function a Gaussian's standard deviation of 0.3 meV, which is four spacings of the lower half of the modes. The modes have Bose–Einstein statistics, and the structure is frozen at every temperature. Anharmonicity, the long free paths of sound waves, any electrons' heat and a film's interfaces are left out.", "known_error": "It usually reads low, and it failed its check on changes. For about 35 chalcogenide glasses and films at room temperature, it gave a median of about 0.75 of the measured value, and 0.6 to 1.15 for eight in ten. Most bulk selenides read about 0.7, as did Ge₂Sb₂Te₅, the best-measured film, while one laboratory's films and two Te-rich glasses mostly read high. It followed the changes among bulk Ge–Ga–Se glasses, but among like tellurides it did worse than assuming none. Other temperatures are unchecked, and many such glasses soften or crystallise below 600 K.", "at_300_k_w_per_m_k": 0.135, "along_x_y_and_z_at_300_k_w_per_m_k": [0.113, 0.147, 0.146], "by_temperature_w_per_m_k": {"100 K": 0.127, "150 K": 0.132, "200 K": 0.134, "250 K": 0.135, "300 K": 0.135, "400 K": 0.136, "500 K": 0.136, "600 K": 0.136}}, "dielectric_response": {"method": "Perturbation theory in r²SCAN+rVV10 by our DFT code, on one shifted k-point, with the ions' part from the harmonic modes at Γ. One soft mode can dominate that part in a cell.", "known_error": "These weren't checked against measurements, and defect levels in a quenched cell's gap can inflate them. In 99 chalcogenide cells the electronic constant was a median 6% above that of a method in VASP, and the static one 9%. In this cell, the program warned that the k-points may be too few for this response.", "electronic_dielectric_constant": 13.3, "static_dielectric_constant": 23.3, "mean_born_charges_e": {"Ga": 2.33, "Ge": 2.03, "Te": -1.09}}, "run_times": ["r²SCAN+rVV10 relaxation, perturbation theory with a field and Allen–Feldman sums in our DFT code (103 atoms): 4,906 s on 16 vCPUs (AMD EPYC)."]}